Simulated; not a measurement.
{"formula": "Cr3Si", "space_group": "Pm-3n", "property": "the elastic constants, and the bulk, shear and Young's moduli", "method": {"name": "small strains, starting from the crystal as relaxed in PBEsol", "program": "our DFT code", "run_in": "PBEsol", "as_run": ["Our DFT code strained the relaxed crystal, in PBEsol."], "in_general": "The cell is strained slightly along each independent direction, its atoms are relaxed, and the elastic constants are read from the stresses, in the ground state's own method and magnetic order. The moduli are Hill's means for a dense polycrystal at 0 K. They say how a perfect crystal gives at first, and nothing of when it yields or breaks. Our DFT code, VASP or ABINIT gives the forces and stresses, and our own scripts fit the constants to them. Outside our DFT code they also relax the atoms, and they correct VASP's stress for its cutoff."}, "notes": ["Our DFT code strained the relaxed crystal, in PBEsol."], "values": {"bulk_modulus_in_GPa": 268, "shear_modulus_in_GPa": 167, "Young's_modulus_in_GPa": 414}, "structure": {"cell": {"a": 4.465}, "sites": [["Cr", "6c", 0.25, 0, 0.5], ["Si", "2a", 0, 0, 0]], "relaxed_in": "PBEsol", "starting_structure": "a measured one from the Crystallography Open Database"}, "notes_on_the_results": {"notes": ["Elastic constants in GPa (atoms relaxed under strains of about 2%): C₁₁ = 519, C₁₂ = 142, C₄₄ = 154.", "A polycrystal, by Hill's mean: bulk modulus 268 GPa, shear modulus 167 GPa, Young's modulus 414 GPa, Poisson's ratio 0.24."]}, "run_times": {"this_calculation": ["Our DFT code, PBEsol relaxation in a fixed cell for the elastic constants, 2 runs (8 atoms, 15×15×15 k-mesh): 22 s (3 steps) and 38 s (4 steps) on 16 vCPUs."]}}